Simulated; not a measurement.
{"formula": "LaV2Al20", "space_group": "Fd-3m", "property": "relaxed structure and ground state", "method": {"name": "vdW-DF3-opt2", "program": "VASP 6.6.1", "in_general": "The crystal is relaxed with density functional theory in VASP, a plane-wave PAW code, using vdW-DF3-opt2, a nonlocal van der Waals functional, with spin. DFT starts from a learned potential's guess (PET-MAD or PET-OMat) where that lies near the starting structure, and from the starting structure too where the guess goes far. A few collinear magnetic orders are tried wherever a moment survives, and the relaxation keeps the starting symmetry unless such an order lowers it. All this is at 0 K, for perfectly ordered crystals, without zero-point energy, spin–orbit coupling or a Hubbard U. VASP gives the energies, forces and stresses, and our own optimiser moves the atoms and the cell, with the stress corrected for the finite cutoff."}, "structure": {"origin_choice": 2, "cell": {"a": 14.543}, "sites": [["La", "8a", 0.125, 0.125, 0.125], ["V", "16d", 0.5, 0.5, 0.5], ["Al", "16c", 0, 0, 0], ["Al", "48f", 0.4873, 0.125, 0.125], ["Al", "96g", 0.0584, 0.0584, 0.3262]], "relaxed_in": "vdW-DF3-opt2", "starting_structure": "a measured one from the Crystallography Open Database", "before_relaxation": {"space_group": "Fd-3m", "origin_choice": 2, "cell": {"a": 14.623}, "sites": [["La", "8a", 0.125, 0.125, 0.125], ["V", "16d", 0.5, 0.5, 0.5], ["Al", "16c", 0, 0, 0], ["Al", "48f", 0.4871, 0.125, 0.125], ["Al", "96g", 0.0586, 0.0586, 0.3264]]}}, "values": {"volume_Å3_per_atom": 16.72, "density_g_per_cm3": 3.37, "formation_energy_eV_per_atom": -0.223, "band_gap_eV": 0.0, "magnetic_order": "none"}, "measured": ["Measured at 293 K: a = 14.623 Å (Kangas et al., Journal of Solid State Chemistry, 2012; COD 1562867). The relaxed volume is 1.6% smaller. In the measured cell, the relaxed fractional coordinates put every atom within 0.01 Å of its measured place."], "notes_on_the_results": {"notes": ["Relaxed LaV₂Al₂₀: space group Fd-3m, 46 atoms in the primitive cell, 16.72 Å³ per atom, 3.37 g/cm³", "Neighbours: La has 16 Al (4 at 3.15 and 12 at 3.23 Å). V has 12 Al (6 at 2.58 and 6 at 2.80 Å) [icosahedron]. Al1 has 12 Al at 3.12 Å and 2 La at 3.15 Å. Al2 has 2 V at 2.58 Å and 10 Al (2 at 2.71, 4 at 2.83 and 4 at 2.84 Å). Al3 has 10 Al at 2.71 to 3.12 Å, 1 V at 2.80 Å and 1 La at 3.23 Å.", "Formation energy: −0.223 eV per atom, from double hcp La (space group P6_3/mmc), bcc V (space group Im-3m) and fcc Al (space group Fm-3m).", "Magnetism: no moments survive from a start with parallel spins.", "Band gap (vdW-DF3-opt2): none, so it is a metal. The density of states at the Fermi level, averaged over about 0.1 eV, is 0.34 per eV per atom."]}, "run_times": {"this_calculation": ["The learned potential PET-OMat, first guess at the structure, which DFT may not use (46 atoms): 14 s on 4 vCPUs (AMD EPYC).", "VASP, vdW-DF3-opt2 single point, 2 runs (46 atoms): 2.3 min (2×2×2 k-mesh, spin-polarised, light settings) and 3.8 min (4×4×4 k-mesh) on 32 vCPUs (AMD EPYC).", "The learned potential PET-OMat, finite-difference Hessian to precondition DFT's relaxation (46 atoms): 11 s on 4 vCPUs (AMD EPYC).", "VASP, vdW-DF3-opt2 relaxation (46 atoms, 3×3×3 k-mesh, 4 steps): 6.9 min on 32 vCPUs (AMD EPYC).", "VASP, vdW-DF3-opt2 single point with band energies (46 atoms, 4×4×4 k-mesh, bands at 22 k-points): 6.8 min on 32 vCPUs (AMD EPYC).", "Together these used 11 vCPU-hours."]}}